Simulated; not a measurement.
{"series": "Wet etching by HCl, with 3 further water molecules: Si(NH₂)₃ bound to N", "what_changes": "the group that leaves", "about": "These values are gathered from the members' own records, and the series may have further members that aren't given here. A pair of members is compared in the methods that have both. The methods disagree on it if two put it in opposite orders, each by more than any stated margin, and it's otherwise too close to tell if one is within that margin. Signs are counted likewise. A percentage is null where the mean size is within the margin. Agreement between methods doesn't show that they're right.", "quantities": [{"quantity": "the free-energy barrier at 25 °C, in kJ/mol, as the largest rise from the separate reactants, their complex or an intermediate", "methods_and_checks": ["Each cluster is a free molecule, whose name gives the bond that breaks after a dash, or as atoms 1 and 2 of its SMILES, and one step's rate isn't a film's etch rate. The functionals' values are def2-TZVPD single points by PySCF 2.15.1, in SMD water unless another continuum is named, on B3LYP-D4's structures, which a learned potential proposed, and with B3LYP-D4's vibrations. Any CCSD(T) is Psi4 1.11's DLPNO, with MP2's correction to the basis limit and ωB97M-V's solvation. The separate reactants are the cluster alone, and the etchant with its waters, each at 1 mol/L but for water, which is pure. Every method's barrier is along the path whose top is the lowest found by ωB97M-V, though it may start from a minimum beside that path, and every method's highest free energy is on that same path, which needn't be the lowest by the other methods. These calculations missed their check against measurements. ωB97M-V's barriers are 13 kJ/mol (17%) off on average for molecules in water, and order 49 of 53 clearly different pairs rightly, but its differences are about as far off as the measured ones are large. Against films' etch rates it's 27 kJ/mol (30%) off for Si, Ge and their compounds, and 44 (54%) too low for metals' oxides. It orders only 24 of 35 clear pairs of films rightly, and wrongly makes nitride faster than silica in dilute HF, and Ge slower than Si in H₂O₂.", "The etchant's parts start together, and the cost of bringing them together from a dilute bath is left out."], "members": [{"member": "Si(NH₂)₃–NH₂", "note": "Direct. Its zero leaves out the coming together of Cl⁻ and H₃O⁺ from a dilute bath, whose free energy is +22 kJ/mol by ωB97M-V at 1 mol/L, from three waters round each. Its record lists a doubt.", "ωB97M-V": 48.9, "PBE0-D3(BJ)": 55.6, "r²SCAN-D4": 52.9, "LC-ωPBE-D3(BJ)": 51.7, "CCSD(T)": 47.9, "ωB97M-V in C-PCM": 58.1}, {"member": "Si(NH₂)₃–N(SiH₃)₂", "note": "Direct. Its zero leaves out the coming together of Cl⁻ and H₃O⁺ from a dilute bath, whose free energy is +22 kJ/mol by ωB97M-V at 1 mol/L, from three waters round each. Its record lists a doubt.", "ωB97M-V": 82.4, "PBE0-D3(BJ)": 91.3, "r²SCAN-D4": 89.2, "LC-ωPBE-D3(BJ)": 84.7, "ωB97M-V in C-PCM": 93.6}], "agreement": {"margin": 4.0, "all methods": {"on_each_member's_sign": {"agree": 2, "disagree": 0}, "on_each_pair's_order": {"agree": 1, "disagree": 0}}, "PBE0-D3(BJ) against ωB97M-V": {"on_each_member's_sign": {"agree": 2, "disagree": 0}, "on_each_pair's_order": {"agree": 1, "disagree": 0}, "mean_difference": 7.8, "mean_absolute_difference_as_percent_of_the_mean_size": 11.9, "mean_absolute_difference_in_changes_between_members_as_percent_of_their_mean_size": 6.6}, "r²SCAN-D4 against ωB97M-V": {"on_each_member's_sign": {"agree": 2, "disagree": 0}, "on_each_pair's_order": {"agree": 1, "disagree": 0}, "mean_difference": 5.4, "mean_absolute_difference_as_percent_of_the_mean_size": 8.2, "mean_absolute_difference_in_changes_between_members_as_percent_of_their_mean_size": 8.4}, "LC-ωPBE-D3(BJ) against ωB97M-V": {"on_each_member's_sign": {"agree": 2, "disagree": 0}, "on_each_pair's_order": {"agree": 1, "disagree": 0}, "mean_difference": 2.55, "mean_absolute_difference_as_percent_of_the_mean_size": 3.9, "mean_absolute_difference_in_changes_between_members_as_percent_of_their_mean_size": 1.5}, "ωB97M-V in C-PCM against ωB97M-V": {"on_each_member's_sign": {"agree": 2, "disagree": 0}, "on_each_pair's_order": {"agree": 1, "disagree": 0}, "mean_difference": 10.2, "mean_absolute_difference_as_percent_of_the_mean_size": 15.5, "mean_absolute_difference_in_changes_between_members_as_percent_of_their_mean_size": 6.0}}}, {"quantity": "the path's highest free energy above the separate reactants at 25 °C, in kJ/mol", "methods_and_checks": ["Each cluster is a free molecule, whose name gives the bond that breaks after a dash, or as atoms 1 and 2 of its SMILES, and one step's rate isn't a film's etch rate. The functionals' values are def2-TZVPD single points by PySCF 2.15.1, in SMD water unless another continuum is named, on B3LYP-D4's structures, which a learned potential proposed, and with B3LYP-D4's vibrations. Any CCSD(T) is Psi4 1.11's DLPNO, with MP2's correction to the basis limit and ωB97M-V's solvation. The separate reactants are the cluster alone, and the etchant with its waters, each at 1 mol/L but for water, which is pure. Every method's barrier is along the path whose top is the lowest found by ωB97M-V, though it may start from a minimum beside that path, and every method's highest free energy is on that same path, which needn't be the lowest by the other methods. These calculations missed their check against measurements. ωB97M-V's barriers are 13 kJ/mol (17%) off on average for molecules in water, and order 49 of 53 clearly different pairs rightly, but its differences are about as far off as the measured ones are large. Against films' etch rates it's 27 kJ/mol (30%) off for Si, Ge and their compounds, and 44 (54%) too low for metals' oxides. It orders only 24 of 35 clear pairs of films rightly, and wrongly makes nitride faster than silica in dilute HF, and Ge slower than Si in H₂O₂.", "The etchant's parts start together, and the cost of bringing them together from a dilute bath is left out."], "members": [{"member": "Si(NH₂)₃–NH₂", "ωB97M-V": 10.7, "PBE0-D3(BJ)": 13.7, "r²SCAN-D4": 16.2, "LC-ωPBE-D3(BJ)": 11.3, "CCSD(T)": 8.2, "ωB97M-V in C-PCM": 16.6}, {"member": "Si(NH₂)₃–N(SiH₃)₂", "ωB97M-V": 55.7, "PBE0-D3(BJ)": 59.9, "r²SCAN-D4": 64.7, "LC-ωPBE-D3(BJ)": 54.8, "ωB97M-V in C-PCM": 62.3}], "agreement": {"margin": 4.0, "all methods": {"on_each_member's_sign": {"agree": 2, "disagree": 0}, "on_each_pair's_order": {"agree": 1, "disagree": 0}}, "PBE0-D3(BJ) against ωB97M-V": {"on_each_member's_sign": {"agree": 2, "disagree": 0}, "on_each_pair's_order": {"agree": 1, "disagree": 0}, "mean_difference": 3.6, "mean_absolute_difference_as_percent_of_the_mean_size": 10.8, "mean_absolute_difference_in_changes_between_members_as_percent_of_their_mean_size": 2.7}, "r²SCAN-D4 against ωB97M-V": {"on_each_member's_sign": {"agree": 2, "disagree": 0}, "on_each_pair's_order": {"agree": 1, "disagree": 0}, "mean_difference": 7.25, "mean_absolute_difference_as_percent_of_the_mean_size": 21.8, "mean_absolute_difference_in_changes_between_members_as_percent_of_their_mean_size": 7.8}, "LC-ωPBE-D3(BJ) against ωB97M-V": {"on_each_member's_sign": {"agree": 2, "disagree": 0}, "on_each_pair's_order": {"agree": 1, "disagree": 0}, "mean_difference": -0.15, "mean_absolute_difference_as_percent_of_the_mean_size": 2.3, "mean_absolute_difference_in_changes_between_members_as_percent_of_their_mean_size": 3.3}, "ωB97M-V in C-PCM against ωB97M-V": {"on_each_member's_sign": {"agree": 2, "disagree": 0}, "on_each_pair's_order": {"agree": 1, "disagree": 0}, "mean_difference": 6.25, "mean_absolute_difference_as_percent_of_the_mean_size": 18.8, "mean_absolute_difference_in_changes_between_members_as_percent_of_their_mean_size": 1.6}}}, {"quantity": "the free energy of the whole reaction with the neutral reagent, between separate molecules with no explicit water at 25 °C, in kJ/mol", "methods_and_checks": ["Each cluster is a free molecule, whose name gives the bond that breaks after a dash, or as atoms 1 and 2 of its SMILES, and one step's rate isn't a film's etch rate. The functionals' values are def2-TZVPD single points by PySCF 2.15.1, in SMD water unless another continuum is named, on B3LYP-D4's structures, which a learned potential proposed, and with B3LYP-D4's vibrations. Any CCSD(T) is Psi4 1.11's DLPNO, with MP2's correction to the basis limit and ωB97M-V's solvation. The separate reactants are the cluster alone, and the etchant with its waters, each at 1 mol/L but for water, which is pure.", "Against eight measured equilibria, ωB97M-V's net reactions are 28 kJ/mol (109%) too favourable for the four in which HF replaces a borate's OH, and 6 (47%) off on average for the rest."], "members": [{"member": "Si(NH₂)₃–NH₂", "ωB97M-V": -56.3, "PBE0-D3(BJ)": -59.8, "r²SCAN-D4": -58.8, "LC-ωPBE-D3(BJ)": -56.0, "CCSD(T)": -54.5, "ωB97M-V in C-PCM": -54.1}, {"member": "Si(NH₂)₃–NHSiH₃", "ωB97M-V": -45.1, "PBE0-D3(BJ)": -47.6, "r²SCAN-D4": -47.2, "LC-ωPBE-D3(BJ)": -43.2, "CCSD(T)": -42.3, "ωB97M-V in C-PCM": -42.7}, {"member": "Si(NH₂)₃–N(SiH₃)₂", "ωB97M-V": -44.9, "PBE0-D3(BJ)": -46.8, "r²SCAN-D4": -48.2, "LC-ωPBE-D3(BJ)": -40.6, "CCSD(T)": -43.8, "ωB97M-V in C-PCM": -42.6}], "agreement": {"margin": 4.0, "all methods": {"on_each_member's_sign": {"agree": 3, "disagree": 0}, "on_each_pair's_order": {"agree": 2, "disagree": 0, "too_close_to_tell": 1}}, "PBE0-D3(BJ) against ωB97M-V": {"on_each_member's_sign": {"agree": 3, "disagree": 0}, "on_each_pair's_order": {"agree": 2, "disagree": 0, "too_close_to_tell": 1}, "mean_difference": -2.63, "mean_absolute_difference_as_percent_of_the_mean_size": 5.4, "mean_absolute_difference_in_changes_between_members_as_percent_of_their_mean_size": 14.0}, "r²SCAN-D4 against ωB97M-V": {"on_each_member's_sign": {"agree": 3, "disagree": 0}, "on_each_pair's_order": {"agree": 2, "disagree": 0, "too_close_to_tell": 1}, "mean_difference": -2.63, "mean_absolute_difference_as_percent_of_the_mean_size": 5.4, "mean_absolute_difference_in_changes_between_members_as_percent_of_their_mean_size": 10.5}, "LC-ωPBE-D3(BJ) against ωB97M-V": {"on_each_member's_sign": {"agree": 3, "disagree": 0}, "on_each_pair's_order": {"agree": 2, "disagree": 0, "too_close_to_tell": 1}, "mean_difference": 2.17, "mean_absolute_difference_as_percent_of_the_mean_size": 4.4, "mean_absolute_difference_in_changes_between_members_as_percent_of_their_mean_size": 35.1}, "CCSD(T) against ωB97M-V": {"on_each_member's_sign": {"agree": 3, "disagree": 0}, "on_each_pair's_order": {"agree": 2, "disagree": 0, "too_close_to_tell": 1}, "mean_difference": 1.9, "mean_absolute_difference_as_percent_of_the_mean_size": 3.9, "mean_absolute_difference_in_changes_between_members_as_percent_of_their_mean_size": 14.9}, "ωB97M-V in C-PCM against ωB97M-V": {"on_each_member's_sign": {"agree": 3, "disagree": 0}, "on_each_pair's_order": {"agree": 2, "disagree": 0, "too_close_to_tell": 1}, "mean_difference": 2.3, "mean_absolute_difference_as_percent_of_the_mean_size": 4.7, "mean_absolute_difference_in_changes_between_members_as_percent_of_their_mean_size": 1.8}}}]}